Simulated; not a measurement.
{"formula": "InCrBr3", "space_group": "P2_1/c", "property": "magnetic ordering temperature, exchange couplings and magnons", "method": {"name": "r²SCAN+U+rVV10 (U = 1 eV on Cr) fit to collinear orders' energies, with a classical Monte Carlo", "program": "The DFT code and UppASD 6.0.2", "known_error": "On oxides and fluorides with a U it was mostly too low, and came within a quarter of the measured ordering temperature for 7 of 9 in our first test but only 1 of 11 in a second, where it gave 0.1 to 2 times the measured one, and it was far too high for a ferromagnetic iodide."}, "notes": ["The couplings are from the energies of collinear orders, with the relaxed crystal held. 13 runs were made, in cells of up to 40 atoms. The k-meshes have 8 to 16 points.", "The Curie–Weiss temperature is much rougher than an ordering temperature, and can have the wrong sign where couplings compete.", "With the same couplings, quantum spins S would have mean-field and Curie–Weiss temperatures (S + 1)/S times as large as these classical ones.", "With a U the couplings and magnons may still be too strong. Classical spins order too low, which can hide that in the temperature.", "The remaining notes are on the crystal's structure and ground state.", "In our tests on five chlorides and bromides, the gap in r²SCAN with a U was up to 1.5 eV too narrow.", "r²SCAN+U+rVV10 can choose the wrong magnetic order, or give one to a crystal that really has none."], "caution": "Some of these results are doubtful; see the notes after them.", "values": {"neel_temperature_K": null}, "structure": {"cell": {"a": 4.093, "b": 14.854, "c": 9.329, "beta": 94.19}, "sites": [["In", "4e", 0.2374, 0.169, 0.4625], ["Cr", "4e", 0.2395, 0.5512, 0.6588], ["Br", "4e", 0.208, 0.1027, 0.0321], ["Br", "4e", 0.2578, 0.7051, 0.7744], ["Br", "4e", 0.2925, 0.5064, 0.1702]], "relaxed_in": "r²SCAN+U+rVV10 (U = 1 eV on Cr)", "starting_structure": "a calculated one from the Materials Project"}, "ground_state": {"method": "r²SCAN+U+rVV10", "program": "dft", "energy_above_hull_meV_per_atom": 3, "magnetic_order": "antiferromagnetic"}, "notes_on_the_results": {"notes": ["The fit is too poor for any of the figures below to be given as a value. Such a misfit comes from couplings of more than two spins, from orbitals that are filled differently in different orders, or from longer couplings than could be fitted.", "They are fitted to E = −Σ J e·e over pairs of unit vectors, so a positive J favours parallel spins. There are 6 couplings, out to 7.5 Å, which take in those of longer bonds. Of the couplings, 5 are too small to tell from none, and taken as none. The fit has no separate term for 2 bonds within that reach. The fit misses the energies by 0.43 meV per spin, where those energies span 1.9 meV per spin. The spins are Cr 4.0 μB, by the orders' net moments.", "The chief couplings in meV, each with the first atom's number of such neighbours and how their spins lie: Cr–Cr −1.03 (1 at 4.07 Å, opposed).", "All of one atom's couplings add up to: Cr +1.03 meV. In such a sum each counts as positive where it favours this order. In the model, parallel spins lie 1.0 meV per spin above this order, with the structure held.", "In the model this order is stable against every small turn, so no spiral, canting or other order lies lower.", "In a classical Monte Carlo (UppASD) it is disordered even at a twenty-fifth of the 4.0 K of mean field, so no ordering temperature or magnons are given. Its couplings of over a twentieth of the strongest join the spins only into small groups. The Curie–Weiss temperature is −4.0 K."]}, "run_times": {"this_property": ["r²SCAN+U+rVV10 single point, 13 runs (spin-polarised): from 12 s (20 atoms, 16 k-points) to 34 s (40 atoms, 12 k-points) on 16 vCPUs (AMD EPYC), summing to 4.6 min.", "UppASD, classical Heisenberg Monte Carlo temperature scan with the model's ground state and spin waves (8 spins and 4 couplings per cell, supercells of some thousands of spins): 9 s on 16 vCPUs (AMD EPYC).", "Together these used 76 vCPU-minutes."]}}